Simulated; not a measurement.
{"formula": "K3EuV2O8", "space_group": "P2_1/m", "property": "orbital make-up of the electronic states", "method": {"name": "r²SCAN, with Löwdin's projections of the states", "program": "our DFT code", "known_error": "In our tests on 61 crystals, our DFT code and VASP agreed within 0.05 eV on a centre and 1 point on a share nine times in ten, but another choice of orbitals often changes a share by 10 to 60% of itself, and typically moves a centre by 0.1 eV, or by 0.3 for an early metal's d and 0.7 for a metal's p."}, "notes": ["Our DFT code projects the states on free atoms' orbitals, made orthogonal by Löwdin's method, and our own script averages over energy, so counts and shares are approximate.", "A shell's centre is the mean energy of the middle 80% of its filled states, over all its element's atoms, and its marks are the means around their 10% and 90% points. Its count includes its share of the bonds, so a formally empty shell has one too.", "What a shell has below the lowest energy that is counted, as in the 2s bands of N, O and F, is left out, so its count can be short.", "Energies are from the valence-band top, and states are counted down to −12 eV, or −17 for K 3p. A shell may have gaps between its marks, so its centre is a mean and needn't be a level. Weight in a distant band can pull a mark far out, and the centre too.", "The shares of the highest filled and the lowest empty state are means over any states that are degenerate with them. Those within 0.3 eV can differ, since a flatter band nearby can outweigh that state.", "The rest of the states lies in shells that aren't named, such as most elements' outer s, or in no orbital, as between the atoms. Most metals' empty p shells aren't projected on, so their neighbours' counts and shares take in part of that weight.", "The d shell of Eu is wide enough to take in part of the neighbours' states, so its weight in the filled states can be too high.", "These states are calculated without spin–orbit coupling, which would split Eu 4f.", "The remaining notes are on the crystal's structure and ground state.", "r²SCAN puts Eu's filled 4f levels too high, which narrows the gap of a compound of divalent Eu or closes it, and its volume can be 5% too small. It also binds trivalent Eu too weakly, by about 0.6 eV for each Eu atom beyond its usual error, in our test against measurement.", "Beside the open 4f shell of trivalent Ce, Eu or Yb, the gap in r²SCAN usually opens at the 4f levels, and was 4 to 8 times too narrow in our tests on five oxides.", "r²SCAN can choose the wrong magnetic order, or give one to a crystal that really has none."], "caution": "The crystal's structure or ground state is in some doubt; see the notes after the results.", "values": {"filled_shells": {"K 3p": {"electrons_per_atom": 6.0, "centre_eV": -11.58, "lower_mark_eV": -12.0, "upper_mark_eV": -11.3}, "Eu 5d": {"electrons_per_atom": 1.2, "centre_eV": -2.66, "lower_mark_eV": -3.5, "upper_mark_eV": -1.2}, "Eu 4f": {"electrons_per_atom": 6.2, "centre_eV": -0.84, "lower_mark_eV": -1.8, "upper_mark_eV": -0.2}, "V 3d": {"electrons_per_atom": 3.0, "centre_eV": -3.0, "lower_mark_eV": -3.5, "upper_mark_eV": -2.3}, "O 2p": {"electrons_per_atom": 4.9, "centre_eV": -1.92, "lower_mark_eV": -3.3, "upper_mark_eV": -0.5}}, "shares_within_0.3_eV_of_the_valence_band_top_percent": {"O 2p": 59, "Eu 4f": 39, "V 3d": 1, "the rest": 2}, "shares_within_0.3_eV_of_the_conduction_band_bottom_percent": {"Eu 4f": 85, "O 2p": 12, "V 3d": 1, "the rest": 1}, "shares_of_the_highest_filled_state_percent": {"Eu 4f": 52, "O 2p": 46, "V 3d": 1, "the rest": 2}, "shares_of_the_lowest_empty_state_percent": {"Eu 4f": 90, "O 2p": 6, "V 3d": 2, "the rest": 1}, "other_spins_edge_below_the_valence_band_top_eV": 0.23, "other_spins_edge_above_the_conduction_band_bottom_eV": 3.24, "top_and_bottom_have_opposite_spins": false}, "structure": {"cell": {"a": 7.498, "b": 5.94, "c": 9.831, "beta": 90.68}, "sites": [["K", "2e", 0.0027, 0.25, 0.192], ["K", "2e", 0.313, 0.25, 0.9198], ["K", "2e", 0.8638, 0.25, 0.5825], ["Eu", "2e", 0.5082, 0.25, 0.2874], ["V", "2e", 0.312, 0.25, 0.5753], ["V", "2e", 0.7405, 0.25, 0.9097], ["O", "2e", 0.2031, 0.25, 0.4222], ["O", "2e", 0.5296, 0.25, 0.5327], ["O", "2e", 0.6669, 0.25, 0.0747], ["O", "2e", 0.9635, 0.25, 0.9071], ["O", "4f", 0.2607, 0.0138, 0.6684], ["O", "4f", 0.3375, 0.5128, 0.1725]], "relaxed_in": "r²SCAN", "starting_structure": "a calculated one from the Materials Project"}, "ground_state": {"method": "r²SCAN", "program": "our DFT code", "energy_above_hull_meV_per_atom": 0, "magnetic_order": "ferromagnetic", "kind_of_order_is_decided_in_this_method": false}, "notes_on_the_results": {"notes": ["The highest energy at which K 3p holds most of the states is −11.26 eV, and the next band begins 7.45 eV above that.", "The remaining notes are on the crystal's structure and ground state.", "Learned potentials relaxed some other structures of this formula and put them higher, and DFT didn't calculate them, so one may still be lower.", "Its Eu has a moment of about 6 μB, which marks it as trivalent, or nearly so. The real trivalent ion has no moment in its ground state, since its orbital moment, which is left out here, cancels its spin. r²SCAN also puts its one empty majority-spin 4f level at or just above the Fermi level, which closes any real gap or makes it far too narrow.", "The magnetic order is undecided, since the lowest states are too close to rank with confidence.", "The gap depends on the order: in r²SCAN and on the same k-points, another state, with opposed spins and no net moment, has a gap that is 0.09 eV wider."]}, "run_times": {"this_property": ["Our DFT code, r²SCAN single point with density of states (28 atoms, 60 k-points, 480-point k-mesh for the density of states, spin-polarised): 3.6 min on 16 vCPUs (AMD EPYC)."]}}